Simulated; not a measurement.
{"formula": "Y2SiO4(CO3)", "space_group": "P-1", "property": "orbital make-up of the electronic states", "method": {"name": "r²SCAN, with Löwdin's projections of the states", "program": "our DFT code", "known_error": "In our tests on 61 crystals, our DFT code and VASP agreed within 0.05 eV on a centre and 1 point on a share nine times in ten, but another choice of orbitals often changes a share by 10 to 60% of itself, and typically moves a centre by 0.1 eV, or by 0.3 for an early metal's d and 0.7 for a metal's p."}, "notes": ["Our DFT code projects the states on free atoms' orbitals, made orthogonal by Löwdin's method, and our own script averages over energy, so counts and shares are approximate.", "A shell's centre is the mean energy of the middle 80% of its filled states, over all its element's atoms, and its marks are the means around their 10% and 90% points. Its count includes its share of the bonds, so a formally empty shell has one too.", "What a shell has below the lowest energy that is counted, as in the 2s bands of N, O and F, is left out, so its count can be short.", "Energies are from the valence-band top, and states are counted down to −12 eV. A shell may have gaps between its marks, so its centre is a mean and needn't be a level. Weight in a distant band can pull a mark far out, and the centre too.", "The shares of the highest filled and the lowest empty state are means over any states that are degenerate with them. Those within 0.3 eV can differ, since a flatter band nearby can outweigh that state.", "The rest of the states lies in shells that aren't named, such as most elements' outer s, or in no orbital, as between the atoms. Most metals' empty p shells aren't projected on, so their neighbours' counts and shares take in part of that weight.", "The d shell of Y is wide enough to take in part of the neighbours' states, so its weight in the filled states can be too high.", "The remaining notes are on the crystal's structure and ground state.", "The gap in r²SCAN is typically 20 to 30% too narrow, by our tests."], "structure": {"cell": {"a": 6.464, "b": 6.579, "c": 6.654, "alpha": 95.63, "beta": 116.35, "gamma": 92.57}, "sites": [["Y", "2i", 0.2438, 0.3316, 0.3113], ["Y", "2i", 0.2489, 0.0857, 0.7983], ["Si", "2i", 0.2365, 0.842, 0.2586], ["C", "2i", 0.3054, 0.5891, 0.7666], ["O", "2i", 0.0204, 0.2482, 0.9377], ["O", "2i", 0.1566, 0.7158, 0.75], ["O", "2i", 0.1679, 0.0161, 0.4115], ["O", "2i", 0.2348, 0.403, 0.6653], ["O", "2i", 0.3725, 0.6678, 0.4071], ["O", "2i", 0.3862, 0.9666, 0.1591], ["O", "2i", 0.4775, 0.3537, 0.122]], "relaxed_in": "r²SCAN", "starting_structure": "a measured one from the Crystallography Open Database"}, "values": {"filled_shells": {"Y 4d": {"electrons_per_atom": 1.1, "centre_eV": -3.35, "lower_mark_eV": -6.7, "upper_mark_eV": -1.2}, "Si 3p": {"electrons_per_atom": 0.9, "centre_eV": -4.1, "lower_mark_eV": -4.7, "upper_mark_eV": -2.6}, "C 2p": {"electrons_per_atom": 1.4, "centre_eV": -6.11, "lower_mark_eV": -6.7, "upper_mark_eV": -4.8}, "O 2p": {"electrons_per_atom": 4.9, "centre_eV": -2.73, "lower_mark_eV": -6.4, "upper_mark_eV": -0.7}}, "shares_within_0.3_eV_of_the_valence_band_top_percent": {"O 2p": 96, "Y 4d": 2, "the rest": 1}, "shares_within_0.3_eV_of_the_conduction_band_bottom_percent": {"Y 4d": 56, "C 2p": 22, "O 2p": 14, "Si 3p": 1, "the rest": 6}, "shares_of_the_highest_filled_state_percent": {"O 2p": 97, "Y 4d": 1, "the rest": 1}, "shares_of_the_lowest_empty_state_percent": {"C 2p": 43, "Y 4d": 29, "O 2p": 20, "Si 3p": 1, "the rest": 8}}, "ground_state": {"method": "r²SCAN", "program": "our DFT code", "energy_above_hull_meV_per_atom": 0, "magnetic_order": "none"}, "run_times": {"this_property": ["Our DFT code, r²SCAN single point with density of states (22 atoms, 100 k-points, 900-point k-mesh for the density of states): 55 s on 16 vCPUs (AMD EPYC)."]}}